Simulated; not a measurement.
{"formula": "Y4Ir2Ag", "space_group": "R-3m", "property": "plasma frequency and Fermi velocity", "method": {"name": "r²SCAN", "program": "The DFT code and BoltzTraP2 26.3.1", "known_error": "In our tests on 28 metals, its plasma frequencies missed the measured ones by 13% in the median and were mostly too high, most of all in the magnets Fe and FeSn, at 1.7 and 2.6 times the measured."}, "notes": ["BoltzTraP2 interpolated the bands from 144 irreducible k-points. The sums over the Fermi surface are at 300 K, without spin–orbit coupling. The plasma frequency is Drude's, unscreened. All electrons are taken to have one mean free path λ, which isn't calculated. Correlations that make electrons heavier are left out."], "values": {"plasma_frequency_eV": 4.23, "rms_fermi_velocity_1e5_m_per_s": 5.05, "resistivity_times_mean_free_path_1e-16_ohm_m2": 14.4, "lowest_plasma_frequency_eV": 4.07, "highest_plasma_frequency_eV": 4.31, "resistivity_times_mean_free_path_along_best_axis_1e-16_ohm_m2": 14.0, "resistivity_times_mean_free_path_along_worst_axis_1e-16_ohm_m2": 15.2}, "structure": {"cell": {"a": 4.894, "c": 23.662}, "sites": [["Y", "6c", 0, 0, 0.1286], ["Y", "6c", 0, 0, 0.3793], ["Ir", "6c", 0, 0, 0.2508], ["Ag", "3a", 0, 0, 0]], "relaxed_in": "r²SCAN", "starting_structure": "a calculated one from the Alexandria database"}, "ground_state": {"method": "r²SCAN", "program": "dft", "energy_above_hull_meV_per_atom": 18, "magnetic_order": "none"}, "notes_on_the_results": {"notes": ["The plasma frequency is 4.31 eV in the ab plane and 4.07 along c, with a root mean square of 4.23. On their own k-mesh, these sums have 0.63 states per eV and atom at the Fermi level.", "The resistivity times λ is 14.0 × 10⁻¹⁶ Ω m² in the ab plane and 15.2 along c, with a harmonic mean of 14.4."]}, "run_times": {"this_property": ["r²SCAN single point with band energies, 2 runs (7 atoms, 256 k-points): 14 s (bands at 58 k-points) and 16 s (bands at 144 k-points) on 4 vCPUs (AMD EPYC).", "r²SCAN single point with band energies (7 atoms, 256 k-points, bands at 320 k-points): 11 s on 16 vCPUs (AMD EPYC).", "BoltzTraP2, band interpolation and Boltzmann transport, 2 runs (7 atoms, 4 bands): 3 s (58 irreducible k-points) and 3 s (144 irreducible k-points) on 4 vCPUs (AMD EPYC).", "Together these used 5.3 vCPU-minutes."]}}